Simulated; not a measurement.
{"step": "CH3NH2* → CH2NH2* + H*", "face": "Ir(111)", "about": "Part of a network of reactions for the thermal atomic layer deposition of Ir on itself. The slab was cut from the crystal at rev-vdW-DF2's lattice (a = 3.859 Å), and is 11.1 Å thick, with its lowest 67% of atoms held. In rev-vdW-DF2's tests of this slab with Cl, CO and an adatom, a finer k-mesh than the energies' moved an energy of adsorption by up to 0.02 eV (1.0%), a wider cell (where the site was the same) by 0.05 eV (2.3%), and more held layers by 0.06 eV (2.9%), where the percentages are of those energies' mean size.", "method": "Plane-wave PAW DFT in our DFT code. rev-vdW-DF2 made the structures and vibrations, from starts that learned potentials proposed, and r²SCAN+rVV10, optB88-vdW and RPBE are single points on those structures. optB88-vdW is close kin to rev-vdW-DF2, so their agreement shows little, and RPBE has no dispersion, so it binds large fragments too weakly. A star marks what is adsorbed. Each fragment is alone in its cell on a clean face, where a film that grows is crowded and rough. Energies are electronic, with no zero-point energy unless they say so. The slab is Ir96, with its lowest 64 atoms held, in a cell of 1.03 nm² by 27.5 Å, with a dipole correction. Its k-mesh is 2×2 shifted for structures and 3×3 shifted for energies, which are extrapolated from a Gaussian smearing of 0.2 eV. Each energy had a search for lower electronic states. rev-vdW-DF2's also tested for a magnet, and the other methods have spin only where it found one. Wavenumbers are with the slab held still, so by the reduced mass the stretch of a bond to one of its atoms is too low, by up to about half where that atom is much the lighter. Reactants and products are each at their lowest found, and apart, from runs that aren't among those timed here. Free molecules and solids were relaxed in rev-vdW-DF2 too, in cells and meshes of their own, and each method has one cutoff for them and the slab. Atoms count as bonded within 1.22 times the sum of their covalent radii plus 0.1 Å, and hollows of different stacking aren't told apart.", "search": "The learned potential PET-MAD began 18 scans and 40 guesses with the bonds half made, and refined the lowest, which it also tried at 24 other places. Another learned potential climbed from 32 copies of the lowest tops. DFT tried 1 of the lowest paths, and a lower one may exist. Moves between sites and conformers are taken to be faster than the step. One calculator jumped between all these structures, which is the likely cause of any warning on its trajectory's energy.", "known_errors": ["Against 15 barriers of small molecules on Ru, Rh, Ir and NiAl, derived from measurements (three are those of functionals that match molecular beams, one of them RPBE), the mean absolute error was 0.41 eV (46% of the mean size) in rev-vdW-DF2, 0.50 (55%) in r²SCAN+rVV10, 0.35 (39%) in optB88-vdW and 0.16 (18%) in RPBE. On average rev-vdW-DF2 put the 7 from the gas 0.56 eV (77%) too low, the 5 splittings on the surface 0.29 eV (31%) too low and the 3 recombinations 0.28 eV (22%) too high. In rev-vdW-DF2, 29 differences between them of over 0.2 eV (0.87 on average) were 58% off, and 86% had the right sign. So rev-vdW-DF2 missed our pass mark (0.2 eV and 25%, with differences under 50% off and 85% right in sign). RPBE met it. Trends between faces are barely tested. No measured case had a halogen, a precursor or a large ligand, or was on Mo or a silicide.", "A random 162 steps were searched again on PET-MAD alone, about three times as hard and from another seed. In rev-vdW-DF2 its top was over 0.1 eV lower (about 14% of a typical barrier) in 24, and that much higher in 11. Only 10 of the lower ones were converged saddles that lead to the products, and those were at most 0.5 eV lower.", "As a test of the program alone, VASP made r²SCAN+rVV10 single points on the same structures for 1099 steps of smaller fragments without spin. Its barriers differed from our DFT code's by a mean 0.004 eV (0.6% of their mean size), and by at most 0.03."], "outcome": "The top is a saddle that was converged on DFT's forces, with a negative curvature along its mode. DFT relaxations from its two sides gave the structures before and after it. Those could stop at 0.05 eV/Å, so either may be a shelf and no true minimum.", "top_above_the_reactants_eV": {"rev-vdW-DF2": 0.9, "r²SCAN+rVV10": 0.85, "optB88-vdW": 1.01, "RPBE": 1.09, "range": "0.24 eV, 25% of their mean size (0.16 eV without RPBE)"}, "top_above_the_free_molecule_eV": {"rev-vdW-DF2": -0.63, "r²SCAN+rVV10": -0.88, "optB88-vdW": -0.52, "RPBE": 0.34, "range": "1.22 eV, 206% of their mean size (0.36 eV without RPBE)", "signs": "differ, but only by RPBE's"}, "reaction_energy_eV": {"rev-vdW-DF2": -0.17, "r²SCAN+rVV10": -0.26, "optB88-vdW": -0.1, "RPBE": 0.03, "range": "0.29 eV, 207% of their mean size (0.16 eV without RPBE)", "signs": "too near zero to tell"}, "rates": {"about": "By transition-state theory, at kT/h over the highest in free energy of the top and the two sides, with no tunnelling, diffusion or count of equivalent paths. Where two fragments meet, a constant is per site, and is to be multiplied by both coverages. The adsorbate's atoms vibrate harmonically on a rigid slab, with imaginary modes and those under 50 cm⁻¹ raised to that, which understates the entropy of what is loosely bound.", "°C": [200, 300, 400], "forward": {"rev-vdW-DF2_zero_point_change_to_the_top_eV": -0.16, "rev-vdW-DF2_prefactor_over_the_top_at_300_°C_per_s": "1.9e+12", "log10_rate_constant_per_s": {"rev-vdW-DF2": [4.4, 5.8, 6.8], "r²SCAN+rVV10": [4.9, 6.2, 7.1], "optB88-vdW": [3.2, 4.8, 6.0], "RPBE": [2.3, 4.1, 5.4], "range": [2.6, 2.1, 1.7], "range_without_RPBE": [1.7, 1.4, 1.1]}}, "backward": {"rev-vdW-DF2_zero_point_change_to_the_top_eV": -0.04, "rev-vdW-DF2_prefactor_over_the_top_at_300_°C_per_s": "1.1e+13", "log10_rate_constant_per_s": {"rev-vdW-DF2": [2.0, 4.0, 5.4], "r²SCAN+rVV10": [1.5, 3.6, 5.0], "optB88-vdW": [1.5, 3.6, 5.0], "RPBE": [2.1, 4.1, 5.4], "range": [0.6, 0.5, 0.4], "range_without_RPBE": [0.5, 0.4, 0.4]}}, "from_the_gas": {"about": "Of an ideal gas that is trapped at every collision, and then either leaves or takes this step, on 15 sites a nm².", "collisions_per_site_and_s_at_10_Pa": [14000.0, 13000.0, 12000.0], "log10_chance_per_collision": {"rev-vdW-DF2": [0.0, 0.0, -0.1], "r²SCAN+rVV10": [0.0, 0.0, 0.0], "optB88-vdW": [0.0, -0.1, -0.4], "RPBE": [-7.7, -7.1, -6.6], "range": [7.7, 7.1, 6.6], "range_without_RPBE": [0.0, 0.1, 0.4]}}}, "in_rev-vdW-DF2": {"apart": {"CH3NH2*": "N to 1 Ir", "CH2NH2*": "C to 1 Ir; N to 1 Ir", "H*": "H to 1 Ir"}, "along_the_path": {"before": {"eV_against_the_top_on_the_structures_mesh": -0.89, "parting_C1–H3_Å": 1.1, "bonded": "N to 1 Ir"}, "top": {"eV_against_the_top_on_the_structures_mesh": 0.0, "parting_C1–H3_Å": 1.44, "bonded": "C to 1 Ir; H to 1 Ir; N to 1 Ir"}, "after": {"eV_against_the_top_on_the_structures_mesh": -0.91, "parting_C1–H3_Å": 2.59, "bonded": "C to 1 Ir; H to 3 Ir; N to 1 Ir"}}, "at_the_top": {"bonds_to_the_slab_Å": {"C1–Ir(s)": [2.29], "H3–Ir(s)": [1.65], "N5–Ir(s)": [2.15]}, "own_bonds_Å": {"C1–H2": 1.1, "C1–H4": 1.09, "C1–N5": 1.48, "N5–H6": 1.03, "N5–H7": 1.03}, "bader_charge_e": 0.22, "bader_charges_e": {"C1": 0.17, "H2": 0.05, "H3": 0.06, "H4": 0.08, "N5": -0.94, "H6": 0.4, "H7": 0.4}, "work_function_eV": {"clean": 5.75, "with_it": 4.44}, "d_band_centre_of_the_bonded_atoms_when_clean_eV": -2.13, "largest_move_of_a_slab_atom_Å": 0.14, "wavenumbers_cm-1": "819i 132 139 204 250 395 541 626 797 942 1039 1041 1194 1266 1400 1545 2001 2924 3040 3314 3395", "structure_Å": "C1 0.00 0.00 2.31; H2 0.37 0.56 3.19; H3 0.88 0.90 1.62; H4 0.23 -1.06 2.45; N5 -1.46 0.20 2.15; H6 -1.76 1.12 2.52; H7 -1.99 -0.54 2.63; Ir(s) 0.74 0.17 0.14; Ir(s) -1.98 0.17 0.07"}}, "notes": ["No barrier was sought between the gas and its adsorbed state."], "run_times": ["a search for a fragment's poses with the learned potential PET-MAD (103 atoms): 193 s on 16 vCPUs (AMD EPYC).", "a search for a step's saddles with the learned potential PET-MAD (103 atoms): 1,242 s on 16 vCPUs (AMD EPYC).", "rev-vdW-DF2 search for a saddle and its ends in our DFT code, with the learned potential PET-MAD choosing the steps (103 atoms): 816 s on 16 vCPUs (AMD EPYC).", "rev-vdW-DF2 relaxation of a slab in our DFT code (96 atoms): 58 s on 16 vCPUs (AMD EPYC).", "rev-vdW-DF2 single point on a slab in our DFT code, with a search for lower electronic states, 3 runs (96 to 103 atoms): 30 to 791 s each on 16 vCPUs (AMD EPYC).", "r²SCAN+rVV10 single point on a slab in our DFT code, with a search for lower electronic states, 2 runs (96 to 103 atoms): 206 to 376 s each on 16 vCPUs (AMD EPYC).", "optB88-vdW single point on a slab in our DFT code, with a search for lower electronic states, 2 runs (96 to 103 atoms): 52 to 113 s each on 16 vCPUs (AMD EPYC).", "RPBE single point on a slab in our DFT code, with a search for lower electronic states, 2 runs (96 to 103 atoms): 39 to 65 s each on 16 vCPUs (AMD EPYC).", "searches for saddles and their ends with a learned potential, and not DFT (103 atoms): 25 s on one shared H100.", "rev-vdW-DF2 force constants of an adsorbate by finite differences in our DFT code, 2 runs (103 atoms): 618 to 778 s each on 16 vCPUs (AMD EPYC)."]}